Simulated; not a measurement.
{"formula": "CaSnWO6", "space_group": "P-31c", "property": "lattice thermal conductivity", "of": {"temperature_K": 600}, "method": {"name": "the phonons' Boltzmann equation with three-phonon, four-phonon and isotope scattering, and wave-like tunnelling between branches, on forces from r²SCAN", "program": "The DFT code, phono3py 4.13 and FourPhonon 1.3, with our own scripts for the force constants", "known_error": "In our test of r²SCAN near 300 K on 7 crystals with such strongly damped phonons, it was typically a factor of 1.4 from the measured value, and mostly too low."}, "notes": ["The crystal is taken as perfectly ordered, and any mixing of its elements on one kind of site, as in a solid solution, would usually lower the conductivity, and greatly if their masses differ widely.", "The conductivity is a mean over directions, for the perfect lattice as it is at 0 K, whether or not that survives to this temperature.", "The force constants were fitted to the forces in 78 randomly displaced supercells, with Born charges found by perturbation theory with r²SCAN.", "The strongest bonds set the cubic forces' share, which says little of a loosely held atom.", "The carriers' medians are weighted by the heat that each mode carries, and that of the free path needn't be the product of the other two. These medians follow whichever modes still carry the heat, so more scattering can raise them.", "Branches are counted from the lowest at each wavevector.", "The phonons' mesh has 405 wavevectors, and a listed mode's share of the heat is that of all its equivalent wavevectors together. The modes nearest Γ also stand for the longer waves that the mesh misses, so their shares, and those of the lowest frequencies, depend on the mesh.", "Tunnelling between branches is in the conductivity, and is left out of the shares of the heat and of the medians.", "Wavevectors q are in the reciprocal axes of the conventional cell.", "The values leave out spin–orbit coupling.", "The remaining notes are on the crystal's structure and ground state.", "In a wide-gap oxide of Ti, V, Nb, Ta, Mo or W, the gap in r²SCAN is typically 0 to 15% below the measured edge of absorption, by our tests."], "caution": "Some of these results are doubtful; see the notes after them.", "structure": {"cell": {"a": 5.296, "c": 9.887}, "sites": [["Ca", "2b", 0, 0, 0], ["Sn", "2c", "1/3", "2/3", 0.25], ["W", "2d", "2/3", "1/3", 0.25], ["O", "12i", 0.0189, 0.3803, 0.6408]], "relaxed_in": "r²SCAN", "starting_structure": "a calculated one from the Alexandria database"}, "values": {"conductivity_W_per_m_K": 2.6, "conductivity_by_axis_W_per_m_K": {"a": 3.1, "b": 3.1, "c": 1.6}, "isotopically_pure_conductivity_W_per_m_K": 2.6, "conductivity_in_100_nm_grains_W_per_m_K": 2.2, "conductivity_by_axis_within_one_100_nm_grain_W_per_m_K": {"a": 2.6, "b": 2.6, "c": 1.4}, "frequency_below_which_heat_is_carried_in_100_nm_grains_cm-1": {"50%": 61, "90%": 225}, "percent_of_heat_by_the_lowest_three_branches_in_100_nm_grains": 53, "lattice_thermal_diffusivity_mm2_per_s": 0.91, "isochoric_heat_capacity_MJ_per_m3_K": 2.86, "heat_carriers": {"median_free_path_nm": 11, "median_speed_km_per_s": 2.6, "median_lifetime_ps": 5.0, "percent_of_heat_capacity_that_carries_half_the_heat": 0.99}, "frequency_below_which_heat_is_carried_cm-1": {"50%": 55, "90%": 193}, "percent_of_heat_by_frequency_cm-1": {"0 to 50": 29, "50 to 100": 46, "100 to 150": 12, "150 to 200": 4, "200 to 250": 2, "250 to 300": 2, "300 to 350": 2, "over 350": 3}, "percent_of_heat_by_branch": {"1": 18, "2": 18, "3": 24, "4": 3, "5": 3, "6": 1, "7 to 54": 33}, "modes_that_carry_the_most_heat": [{"branch": 3, "at": "q = (1/9, 0, 0)", "equivalent_wavevectors": 6, "frequency_cm-1": 51, "speed_km_per_s": 6.1, "lifetime_ps": 14, "percent_of_heat": 11.9}, {"branch": 3, "at": "q = (1/9, 0, 1/5)", "equivalent_wavevectors": 12, "frequency_cm-1": 56, "speed_km_per_s": 5.4, "lifetime_ps": 5.8, "percent_of_heat": 6.3}, {"branch": 1, "at": "q = (1/9, 0, 1/5)", "equivalent_wavevectors": 12, "frequency_cm-1": 27, "speed_km_per_s": 2.6, "lifetime_ps": 16, "percent_of_heat": 4.1}, {"branch": 2, "at": "q = (1/9, 0, 1/5)", "equivalent_wavevectors": 12, "frequency_cm-1": 30, "speed_km_per_s": 3.0, "lifetime_ps": 12, "percent_of_heat": 4.0}, {"branch": 3, "at": "q = (0, 0, 1/5)", "equivalent_wavevectors": 2, "frequency_cm-1": 28, "speed_km_per_s": 4.0, "lifetime_ps": 23, "percent_of_heat": 2.4}, {"branch": 1, "at": "q = (1/9, 0, 0)", "equivalent_wavevectors": 6, "frequency_cm-1": 19, "speed_km_per_s": 2.2, "lifetime_ps": 20, "percent_of_heat": 2.3}, {"branch": 2, "at": "q = (1/9, 0, 0)", "equivalent_wavevectors": 6, "frequency_cm-1": 26, "speed_km_per_s": 3.2, "lifetime_ps": 9.7, "percent_of_heat": 2.3}, {"branch": 2, "at": "q = (2/9, −1/9, 1/5)", "equivalent_wavevectors": 6, "frequency_cm-1": 41, "speed_km_per_s": 2.5, "lifetime_ps": 19, "percent_of_heat": 1.8}], "heat_capacity_weighted_anharmonic_linewidth_percent_of_frequency": 4.9, "cubic_forces_at_classical_thermal_displacements_percent_of_harmonic": 21, "four_phonon_percent_of_heat_carrying_phonons_scattering": 9, "tunnelling_percent_of_conductivity": 19}, "ground_state": {"method": "r²SCAN", "program": "dft", "energy_above_hull_meV_per_atom": 135, "magnetic_order": "none"}, "notes_on_the_results": {"notes": ["The conductivity would be 8% higher without four-phonon scattering, and unchanged in the relaxation-time approximation.", "Our own correction for the longest sound waves, which phono3py's mesh samples poorly, gives 12% of the conductivity.", "The grains' walls are taken to scatter every phonon. The conductivity in grains includes 0.50 W/(m K) of tunnelling, which was calculated again with the walls' scattering added to the modes' widths. The values by axis within one grain include tunnelling.", "Tunnelling isn't calculated again for the mean values without four-phonon scattering and with one isotope of each element, but is held at 0.50 W/(m K).", "By the fitted force constants, the lowest optical mode at Γ is 64 cm⁻¹, moving the atoms mostly perpendicular to c, with 47% of its kinetic energy on W, 31% on Sn and 22% on O; and the lowest mode of the waves that double the cell, at A, is 41 cm⁻¹, moving the atoms mostly perpendicular to c, with 44% of its kinetic energy on W, 28% on Sn and 22% on O. A mode can be low because its atoms are heavy, so these shares needn't show which atom is held most loosely.", "At 600 K its phonons are strongly damped. Heat then also shifts their frequencies, which is left out, and can change the value by a third or more.", "A separate calculation of its harmonic spectrum, by frozen waves, found no imaginary mode at its own wavevectors."]}, "run_times": {"this_property": ["Drawing of randomly displaced supercells: 1 s on 4 vCPUs (AMD EPYC).", "r²SCAN single point, 76 runs: from 6 s (54 atoms, 2×2×2 k-mesh) to 35 s (90 atoms, 6 k-points) on 16 vCPUs, summing to 21 min.", "r²SCAN single point, 6 runs (54 atoms, 6 k-points): 34 to 43 s each on 4 vCPUs (Intel Xeon), summing to 3.8 min.", "r²SCAN DFPT permittivity and Born charges with their ground state (18 atoms, 48 k-points, further k-points of its own for the field's response): 19 s on 16 vCPUs (Intel Xeon).", "phono3py and FourPhonon, phonon Boltzmann transport with three-phonon scattering and randomly sampled four-phonon processes, after a fit of force constants to given forces (18 atoms, 405 three-phonon q-points): 3.6 min on 16 vCPUs (AMD EPYC).", "Together these used 6.9 vCPU-hours."]}}